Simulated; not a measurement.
{"formula": "Y0.25La0.75B6", "space_group": "Pm-3m", "property": "random alloy", "of": {"alloy": "Y1-xLaxB6", "x": 0.75}, "method": {"name": "r²SCAN on a special quasirandom cell of 112 atoms, at 0 K and without the entropy of mixing", "program": "The DFT code, and icet 4.0 for the arrangement", "known_error": "We have no test on such alloys, and in our tests on eight alloys of two metals, the mixing energy missed the measured or fitted one by 17 meV per atom on average, and by 48 in Cu–Au."}, "notes": ["In our tests two codes' mixing energies differed by up to 1.3 meV per atom, which here would be 0.05 eV in the interaction parameter.", "Neither end member was found to have moments, and the cell was calculated without spin.", "The cell holds only 4 Y atoms, so it is a rough stand-in for a random alloy.", "The distances are means over each shared site's 24 nearest atoms."], "structure": {"cell": {"a": 4.137}, "sites": [[{"Y": 0.25, "La": 0.75}, "1a", 0, 0, 0], ["B", "6f", 0.1997, 0.5, 0.5]], "relaxed_in": "r²SCAN", "starting_structure": "one between the relaxed YB6 and LaB6, both begun in the structure of YB6, which is a calculated one from the Materials Project"}, "values": {"mixing_energy_meV_per_atom": 1.2, "interaction_parameter_eV_per_shared_site": 0.046, "formation_energy_eV_per_atom": -0.586, "density_g_per_cm3": 4.49, "volume_Å3_per_atom": 10.12, "volume_above_vegards_law_percent": 0.0, "mean_nearest_neighbour_distances_Å": {"Y–B": 3.03, "La–B": 3.04}}, "ground_state": {"method": "r²SCAN", "program": "dft", "energy_above_hull_meV_per_atom": 5}, "notes_on_the_results": {"notes": ["Among measured and predicted phases the hull is of LaB6 (Pm-3m), YB4 (P4/mbm) and YB12 (Fm-3m), and lies 4 meV per atom below the end members in this structure, from which the mixing energy is taken.", "The mixing energy takes the end members on the cell's own k-points, and would be 1.5 meV per atom with them on their usual meshes. In our tests on small cells of metals, the k-points left errors of up to 4 meV per atom in the mixing energy.", "The structure is the supercell's average, in YB6's symmetry, and the atoms lie up to 0.02 Å from its sites. A learned potential took the relaxation's first steps, and DFT finished it.", "The formation energy is relative to double hcp La, hcp Y (ferromagnetic in r²SCAN, unlike the real metal; the moments lower that metal by about 40 meV per Y atom) and α-rhombohedral B."]}, "run_times": {"this_property": ["r²SCAN single point, 4 runs (7 atoms): from 3 s (500 k-points, light settings) to 4 s (500 k-points, spin-polarised, light settings) on 4 vCPUs (AMD EPYC), summing to 15 s.", "r²SCAN relaxation (7 atoms, 9×9×9 k-mesh, 6 steps): 5 s on 4 vCPUs (AMD EPYC).", "r²SCAN single point with band energies (7 atoms, 686 k-points, bands at 140 k-points): 4 s on 4 vCPUs (AMD EPYC).", "The learned potential PET-MAD, first guess at the structure, which DFT may not use (7 atoms): 13 s on 4 vCPUs (AMD EPYC).", "r²SCAN single point, 6 runs (7 atoms): from 4 s (128 k-points, spin-polarised) to 6 s (12×12×12 k-mesh) on 4 vCPUs (AMD EPYC), summing to 29 s.", "r²SCAN single point (112 atoms, 108 k-points): 3.8 min on 16 vCPUs (AMD EPYC).", "r²SCAN relaxation (7 atoms, 500 k-points, 6 steps): 6 s on 4 vCPUs (AMD EPYC).", "r²SCAN relaxation (112 atoms, 60 k-points, 4 steps): 3.4 min on 16 vCPUs (AMD EPYC).", "r²SCAN single point with band energies (7 atoms, 686 k-points, bands at 118 k-points): 7 s on 4 vCPUs (AMD EPYC).", "The learned potential PET-MAD, relaxations of the shaken end members, with the choice of their supercell (112 atoms): 68 s on 4 vCPUs (AMD EPYC).", "icet and the learned potential PET-MAD, search for a special quasirandom structure, and its relaxation to start DFT from (112 atoms): 76 s on 4 vCPUs (AMD EPYC).", "Together these used 2.2 vCPU-hours.", "Its runs, timed or not, include those on its pure end members."]}}